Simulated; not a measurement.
{"formula": "SnSbBS4", "space_group": "P2_1", "property": "surface energy and band edges", "of": {"face": "(1 0 0)", "termination": "half a plane of S, with B at 0.87 Å beneath it as cut"}, "method": {"name": "r²SCAN+rVV10 on a slab, with HSE06 for the band edges that are marked so", "program": "dft", "known_error": "In our tests on ten faces, ionisation energies were on average 0.4 eV off in HSE06 and 0.8 in r²SCAN, and up to 1.1 and 1.7 too low (MgO), and seven faces' affinities 0.3 and 0.4 eV off on average, and up to 0.9 and 1.2; the surface energy is untested."}, "notes": ["Layers, chains or molecules can stay where the learned potential left them, with forces under the limit, so the outer atoms' moves are unsure.", "The cut leaves half of one plane on each side, and a face that ends in a whole plane can have very different values.", "The cut breaks only long contacts, 3.5 Sn–S (3.25 Å) per nm², for the two new faces together.", "The slab is bare and stoichiometric. A learned potential (PET-OMat) chose its cut and starting positions, from which r²SCAN+rVV10 relaxed it, with its middle held. A reconstruction may have been missed.", "The values leave out spin–orbit coupling.", "The remaining notes are on the crystal's structure and ground state.", "The gap in r²SCAN+rVV10 is typically 20 to 30% too narrow, by our tests."], "structure": {"cell": {"a": 5.976, "b": 6.22, "c": 9.264, "beta": 108.03}, "sites": [["Sn", "2a", 0.2311, 0, 0.4376], ["Sb", "2a", 0.1975, 0.9277, 0.8389], ["B", "2a", 0.3386, 0.4254, 0.8007], ["S", "2a", 0.0586, 0.4209, 0.8367], ["S", "2a", 0.0884, 0.411, 0.4205], ["S", "2a", 0.4872, 0.1786, 0.7814], ["S", "2a", 0.4945, 0.6712, 0.7931]], "relaxed_in": "r²SCAN+rVV10", "starting_structure": "a guess, made by putting other elements into another crystal's structure, and relaxing or resizing it with learned potentials", "slab": {"atoms": 42, "thickness_A": 17.0, "surface_cell": {"a": 6.22, "b": 9.26, "gamma": 90.0}}}, "values": {"surface_energy_J_per_m2": 0.23, "ionisation_energy_eV": 5.85, "electron_affinity_eV": 4.05, "ionisation_energy_hse06_eV": 6.05, "electron_affinity_hse06_eV": 3.85, "gap_at_face_eV": 1.8, "tensile_surface_stress_averaged_over_directions_N_per_m": -0.1, "outer_atoms_move_out_from_slab_middle_A": {"S": 0.05}}, "ground_state": {"method": "r²SCAN+rVV10", "program": "dft", "energy_above_hull_meV_per_atom": 0, "magnetic_order": "none"}, "run_times": {"this_property": ["The learned potential PET-OMat, first guess at the structure, which DFT may not use (14 atoms): 14 s on 4 vCPUs (AMD EPYC).", "The learned potential PET-OMat, screening and relaxations of candidate slabs, 3 runs (at most 128 atoms): from 87 s (1 face) to 7.3 min (14 faces) on 16 vCPUs (AMD EPYC), summing to 10 min.", "r²SCAN+rVV10 relaxation in a fixed cell, 6 runs (cell with vacuum): from 17 s (28 atoms, 9 k-points, 6 steps) to 28 s (42 atoms, 6 k-points, 5 steps) on 16 vCPUs (AMD EPYC), summing to 2.3 min.", "r²SCAN+rVV10 single point, 6 runs (cell with vacuum): from 11 s (28 atoms, 16 k-points) to 24 s (42 atoms, 12 k-points) on 16 vCPUs (AMD EPYC), summing to 98 s.", "r²SCAN+rVV10 single point, 6 runs: from 17 s (14 atoms, 48 k-points) to 26 s (28 atoms, 4 k-points, cell with vacuum) on 4 vCPUs (AMD EPYC), summing to 2.1 min.", "r²SCAN+rVV10 single point with band energies, 3 runs (42 atoms, cell with vacuum): from 38 s (12 k-points, bands at 14 k-points) to 52 s (16 k-points, bands at 22 k-points) on 16 vCPUs (AMD EPYC), summing to 2.2 min.", "r²SCAN+rVV10 single point with band energies, 2 runs (14 atoms, bands at 1 k-point): 13 s (30 k-points) and 13 s (24 k-points) on 4 vCPUs (AMD EPYC).", "HSE06 single point with band energies (14 atoms, 30 k-points, bands at 6 k-points): 26 s on 16 vCPUs (AMD EPYC).", "HSE06 single point, 3 runs (28 atoms, cell with vacuum): from 30 s (4 k-points) to 40 s (6 k-points) on 16 vCPUs (AMD EPYC), summing to 1.8 min.", "Together these used 5.2 vCPU-hours.", "These runs were for 3 cuts of its faces together."]}}